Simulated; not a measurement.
{"material": "ZrO2 with Ce on 12.5% of the cation sites, with the dopants filling adjacent cation planes in turn, normal to the polar phase's b axis, stress-free", "series": ["ZrO2 with 4 Ce on cation sites, in a cell of 32 formula units, stress-free: the dopants' arrangement changes", "ZrO2 with 4 X on cation sites, in a cell of 32 formula units, with the dopants filling adjacent cation planes in turn, normal to the polar phase's b axis, stress-free: the element X changes", "ZrO2 with n Ce on cation sites, in a cell of 32 formula units, with the dopants filling adjacent cation planes in turn, normal to the polar phase's b axis, stress-free: the number n changes"], "method": "Plane-wave PAW DFT in our DFT code, with static nuclei, in a neutral periodic cell of 32 formula units, Zr28Ce4O64. Structures were searched with the learned potential PET-MAD, which also proposed the steps, and relaxed on r²SCAN+rVV10's forces at the k-point (¼, ¼, ¼). Values in r²SCAN, PBEsol and LDA are each relaxed again in that functional, on its own lattice, and HSE06's are single points on the r²SCAN+rVV10 structures. Energies, gaps and charges are taken on four k-points that include Γ, after a search for lower electronic states, which also tries spin in the main method, and in the others if the gap is narrow. A gap is between the last filled and the first empty level there, a defect's included. The smooth cutoff is centred at 570 eV, or 510 eV in HSE06. The cell's edges are free and its angles held. The polar phase's long axis is a, its polar and spacer layers alternate along b, and its polar axis is c. Space groups are those of the pure oxides. The starting state was tested for a plateau by relaxing its atoms further, towards 0.001 eV/Å, and then its cell if they moved, and any fall of over 0.5 meV per formula unit was kept. The reversed states and any minimum on a route weren't tested so. Coordinations are Hoppe's effective ones, with their weighted bond lengths. The dopants' and vacancies' sites aren't searched again in the reversed state, so it can differ in energy. Uniform reversal is a climbing elastic band on which the rows of anions along c are held in step, as is the ions' net shift along a and b. The atoms are otherwise free. A barrier is its top over the starting state. That top wasn't tested for a second unstable direction, so a lower way may lie beside it. The polarisation is half the charge that a reversal moves along c, by Berry phases. Those phases, and the images' and the reversed state's energies, are at (¼, ¼, ¼). The steepest slope is the field along c at which the band's own path would run downhill throughout. Nothing is relaxed in a field, so it only estimates the intrinsic coercive field. Real films switch by nuclei and moving walls, at lower fields. The free path holds no atoms, and its barrier depends on the cell's size. It was searched with PET-MAD, on which its way between the saddles rests. The other methods have only the saddle that is highest in the main one.", "known_errors": ["The checks against measurements give mean differences, for r²SCAN+rVV10 unless another method is named. Our marks were set beforehand. A value's is in brackets, and changes between compositions or stresses have to be within 50% of their size, with 80% going the right way.", "The polarisation by the tetragonal route, against spontaneous ones inferred from Y-doped HfO2 films: 12% off on 3 values (mark 20%). This met our marks.", "That polarisation, against √3 times the remanent one of (111) HfO2 films with Ce, Y or Zr: 2.1 times as large on 5 values (mark 20%); the changes are 46% off; 2 of 2 go the right way. This missed our marks. A remanent value counts only the part of a film that is polar and switches.", "The steepest slope of a uniform reversal's energy against its polarisation, on the route where it's least, against the coercive fields along c of (111) HfO2 films with Ce, Y or Zr: 7.7 times as large on 5 values (mark 50%). This missed our marks. Films switch by nuclei and moving walls.", "Barriers have no measured values. Other dopants weren't checked, nor the effects of vacancies or strain.", "VASP's r²SCAN+rVV10 differs by 4% on 22 barriers (of 74 meV per formula unit on average).", "In undoped crystals, on 24 barriers (of 106 meV per formula unit on average), the differences from the RPA are 5% for r²SCAN+rVV10, 7% for r²SCAN, 5% for PBEsol, 9% for LDA and 12% for HSE06.", "The free path is searched twice, the second time harder, and the lower sound one is kept. ", "Our DFT code warns that the Berry phases' mesh is coarse, but 2×2×4 k-points changed 15 polarisations by 0.3% at most.", "Another quasi-random arrangement of the dopants changed 48 uniform barriers by 11% on average, and 37 meV per formula unit at most."], "starting_state": {"r²SCAN+rVV10": {"a_b_c_A": [5.302, 5.115, 5.142], "volume_per_cation_site_A3": 34.87, "by_element": {"Ce": {"coordination": 6.9, "bond_A": 2.28, "bader_charge_e": 2.42}, "Zr": {"coordination": 6.7, "bond_A": 2.149, "bader_charge_e": 2.69}, "O": {"coordination": 3.4, "bond_A": 2.161, "bader_charge_e": -1.33}}, "mean_anion_shifts_from_fluorite_A": {"tetragonal_along_a": 0.339, "polar_along_c": 0.257, "antipolar_along_c": 0.254}}, "gap_eV": {"r²SCAN+rVV10": 2.34, "HSE06": 3.89}}, "uniform_reversal": {"by the tetragonal structure": {"motion": "The threefold oxygens go back through their fluorite sites, and the same layers end polar.", "barrier_meV_per_formula_unit": {"r²SCAN+rVV10": 21.0, "r²SCAN": 21.2, "PBEsol": 19.0, "HSE06": 21.4}, "polarisation_uC_per_cm2": {"r²SCAN+rVV10": 46.1, "r²SCAN": 44.1, "PBEsol": 46.3, "LDA": 47.1}, "steepest_slope_as_a_field_there_and_back_MV_per_cm": {"r²SCAN+rVV10": [6.7, 6.7], "r²SCAN": [6.6, 6.7], "PBEsol": [6.3, 6.4], "LDA": [7.6, 7.6]}, "reversed_state's_energy_meV_per_formula_unit": {"r²SCAN+rVV10": -0.2, "r²SCAN": -0.2, "PBEsol": -0.2, "LDA": -0.2}, "r²SCAN+rVV10": {"tetragonal_minimum": "yes", "anions'_mean_travel_against_the_cations_A": 0.513, "effective_charge_of_an_anion_over_that_travel_e": -1.96, "images": {"charge_switched_uC_per_cm2": [0.0, 6.3, 12.4, 18.1, 22.9, 33.8, 46.2, 58.6, 69.5, 74.2, 79.8, 85.9, 92.3], "energy_meV_per_formula_unit": [0.0, 4.1, 12.7, 19.3, 21.0, 13.4, 5.6, 13.3, 20.9, 19.3, 12.7, 4.1, -0.2], "largest_force_left_eV_per_A": 0.04}}, "top": {"r²SCAN+rVV10": {"a_b_c_A": [5.275, 5.134, 5.145], "volume_per_cation_site_A3": 34.83, "by_element": {"Ce": {"coordination": 7.6, "bond_A": 2.3, "bader_charge_e": 2.42}, "Zr": {"coordination": 6.3, "bond_A": 2.14, "bader_charge_e": 2.69}, "O": {"coordination": 3.2, "bond_A": 2.157, "bader_charge_e": -1.33}}, "mean_anion_shifts_from_fluorite_A": {"tetragonal_along_a": 0.291, "polar_along_c": 0.121, "antipolar_along_c": 0.098}}, "gap_eV": {"r²SCAN+rVV10": 2.5, "HSE06": 4.02}}}, "with the layers changing roles": {"motion": "The spacer layers turn polar as the polar ones turn into spacers. Halfway is the Pbcn structure, or the tetragonal one where the antipolar shift vanishes.", "barrier_meV_per_formula_unit": {"r²SCAN+rVV10": 20.9, "r²SCAN": 21.3, "PBEsol": 18.8, "HSE06": 21.2}, "polarisation_uC_per_cm2": {"r²SCAN+rVV10": 46.1, "r²SCAN": 44.2, "PBEsol": 46.3, "LDA": 47.1}, "steepest_slope_as_a_field_there_and_back_MV_per_cm": {"r²SCAN+rVV10": [6.1, 6.2], "r²SCAN": [6.1, 6.1], "PBEsol": [5.8, 5.8], "LDA": [5.7, 5.7]}, "reversed_state's_energy_meV_per_formula_unit": {"r²SCAN+rVV10": 0.0, "r²SCAN": 0.0, "PBEsol": 0.0, "LDA": 0.0}, "antipolar_shift_near_halfway_A": {"r²SCAN+rVV10": 0.01, "r²SCAN": 0.01, "PBEsol": 0.01, "LDA": 0.01}, "r²SCAN+rVV10": {"anions'_mean_travel_against_the_cations_A": 0.512, "effective_charge_of_an_anion_over_that_travel_e": -1.96, "images": {"charge_switched_uC_per_cm2": [0.0, 11.2, 23.6, 32.6, 39.6, 46.2, 44.4, 46.8, 53.0, 60.3, 68.9, 81.1, 92.2], "energy_meV_per_formula_unit": [0.0, 10.4, 20.8, 16.6, 11.4, 9.9, 10.0, 9.9, 12.0, 17.3, 20.8, 10.5, 0.0], "largest_force_left_eV_per_A": 0.04}}, "top": {"r²SCAN+rVV10": {"a_b_c_A": [5.277, 5.134, 5.143], "volume_per_cation_site_A3": 34.83, "by_element": {"Ce": {"coordination": 7.6, "bond_A": 2.3, "bader_charge_e": 2.42}, "Zr": {"coordination": 6.3, "bond_A": 2.141, "bader_charge_e": 2.69}, "O": {"coordination": 3.2, "bond_A": 2.158, "bader_charge_e": -1.33}}, "mean_anion_shifts_from_fluorite_A": {"tetragonal_along_a": 0.291, "polar_along_c": 0.118, "antipolar_along_c": 0.094}}, "gap_eV": {"r²SCAN+rVV10": 2.52, "HSE06": 4.02}}}, "across the cation planes": {"motion": "The threefold oxygens go on through a plane of cations, by the Pbcm structure. That moves charge the opposite way to the other two routes.", "barrier_meV_per_formula_unit": {"r²SCAN+rVV10": 129.5, "r²SCAN": 142.8, "PBEsol": 136.4, "LDA": 134.7, "HSE06": 164.0}, "polarisation_uC_per_cm2": {"r²SCAN+rVV10": 72.0, "r²SCAN": 73.4, "PBEsol": 72.5, "LDA": 73.6}, "steepest_slope_as_a_field_there_and_back_MV_per_cm": {"r²SCAN+rVV10": [12.6, 12.6], "r²SCAN": [13.4, 13.4], "PBEsol": [13.2, 13.3], "LDA": [13.2, 13.2]}, "reversed_state's_energy_meV_per_formula_unit": {"r²SCAN+rVV10": -0.2, "r²SCAN": -0.2, "PBEsol": -0.2, "LDA": -0.3}, "r²SCAN+rVV10": {"anions'_mean_travel_against_the_cations_A": 0.773, "effective_charge_of_an_anion_over_that_travel_e": -2.03, "images": {"charge_switched_uC_per_cm2": [0.0, 8.4, 19.0, 34.3, 52.5, 72.0, 92.1, 110.4, 125.2, 135.7, 144.1], "energy_meV_per_formula_unit": [0.0, 6.0, 26.9, 67.0, 110.3, 129.4, 109.1, 65.2, 26.2, 5.7, -0.2], "largest_force_left_eV_per_A": 0.05}}, "top": {"r²SCAN+rVV10": {"a_b_c_A": [5.33, 5.068, 5.028], "volume_per_cation_site_A3": 33.96, "by_element": {"Ce": {"coordination": 6.5, "bond_A": 2.275, "bader_charge_e": 2.4}, "Zr": {"coordination": 6.1, "bond_A": 2.129, "bader_charge_e": 2.67}, "O": {"coordination": 3.0, "bond_A": 2.129, "bader_charge_e": -1.32}}, "mean_anion_shifts_from_fluorite_A": {"tetragonal_along_a": 0.376, "polar_along_c": 0.629, "antipolar_along_c": 0.628}}, "gap_eV": {"r²SCAN+rVV10": 2.26, "HSE06": 3.76}}}}, "easiest_uniform_route": {"r²SCAN+rVV10": "with the layers changing roles or by the tetragonal structure (within 2 meV)", "r²SCAN": "by the tetragonal structure or with the layers changing roles (within 2 meV)", "PBEsol": "with the layers changing roles or by the tetragonal structure (within 2 meV)", "HSE06": "with the layers changing roles or by the tetragonal structure (within 2 meV)"}, "lowest_free_path_found": {"search": "PET-MAD relaxed 14 paths, towards 3 reversed states. The one that was kept, by its r²SCAN+rVV10 top, began as the route by the tetragonal structure, taken as a moving front. It has 2 high summits in PET-MAD, of which r²SCAN+rVV10 refined 2.", "barrier_meV_per_formula_unit": {"r²SCAN+rVV10": 17.6, "r²SCAN": 18.8, "PBEsol": 15.2, "LDA": 8.8, "HSE06": 19.2}, "r²SCAN+rVV10": {"barrier_eV_per_cell": 0.56, "barrier_over_the_lowest_uniform_one": 0.84, "rows_of_oxygen_at_the_top": {"under a fifth of the way": 1, "on their way": 7, "over four fifths of the way": 0}}, "top": {"r²SCAN+rVV10": {"a_b_c_A": [5.269, 5.132, 5.143], "volume_per_cation_site_A3": 34.77, "by_element": {"Ce": {"coordination": 7.7, "bond_A": 2.304, "bader_charge_e": 2.42}, "Zr": {"coordination": 6.4, "bond_A": 2.143, "bader_charge_e": 2.69}, "O": {"coordination": 3.3, "bond_A": 2.162, "bader_charge_e": -1.33}}, "mean_anion_shifts_from_fluorite_A": {"tetragonal_along_a": 0.286, "polar_along_c": 0.115, "antipolar_along_c": 0.091}}, "gap_eV": {"r²SCAN+rVV10": 2.45, "HSE06": 3.93}}}, "changes": {"from": "ZrO2 with Ce on 12.5% of the cation sites, stress-free", "the barrier to uniform reversal by the tetragonal structure, in meV per formula unit": {"r²SCAN+rVV10": -3.3, "r²SCAN": -3.3, "PBEsol": -3.3, "HSE06": -2.9, "methods_agree_on_the_sign": "yes"}, "the barrier to uniform reversal with the layers changing roles, in meV per formula unit": {"r²SCAN+rVV10": -3.8, "r²SCAN": -3.3, "PBEsol": -3.4, "HSE06": -2.8, "methods_agree_on_the_sign": "yes"}, "the barrier to uniform reversal across the cation planes, in meV per formula unit": {"r²SCAN+rVV10": 0.3, "r²SCAN": 0.9, "PBEsol": 1.3, "LDA": 1.2, "HSE06": 2.0, "methods_agree_on_the_sign": "too close to tell"}, "the barrier on the lowest free path found, in meV per formula unit": {"r²SCAN+rVV10": -4.4, "PBEsol": -4.7, "LDA": -5.9, "HSE06": -3.1, "methods_agree_on_the_sign": "yes", "note": "The two paths lead to different reversed states, by different routes, which the methods can rank differently."}, "the polarisation that reverses by the tetragonal structure, in μC/cm²": {"r²SCAN+rVV10": -1.6, "r²SCAN": -1.6, "PBEsol": -1.7, "LDA": -2.2, "methods_agree_on_the_sign": "yes"}, "the polarisation that reverses across the cation planes, in μC/cm²": {"r²SCAN+rVV10": 1.3, "r²SCAN": 1.3, "PBEsol": 1.5, "LDA": 2.0, "methods_agree_on_the_sign": "yes"}}, "r²SCAN+rVV10_structure_at_the_top_with_the_layers_changing_roles": {"cell_A": [[10.555, 0.0, 0.0], [0.0, 10.267, 0.0], [0.0, 0.0, 10.286]], "fractional_positions": {"Ce": "0.9999 0.0017 0.0187; 0.0035 0.0003 0.5105; 0.2489 0.0004 0.7654; 0.7442 0.0017 0.7631", "Zr": "0.9950 0.2537 0.2645; 0.9943 0.2527 0.7619; 0.0078 0.5038 0.0073; 0.0105 0.5052 0.5094; 0.9909 0.7410 0.2558; 0.9924 0.7419 0.7566; 0.2465 0.0043 0.2600; 0.2561 0.2513 0.0110; 0.2581 0.2460 0.5070; 0.2431 0.5048 0.2577; 0.2449 0.5024 0.7582; 0.2587 0.7439 0.0090; 0.2602 0.7458 0.5083; 0.5049 0.0059 0.0113; 0.5072 0.0040 0.5059; 0.4937 0.2471 0.2595; 0.4932 0.2499 0.7575; 0.5070 0.5041 0.0064; 0.5085 0.5058 0.5060; 0.4920 0.7497 0.2554; 0.4939 0.7479 0.7568; 0.7424 0.0052 0.2594; 0.7545 0.2553 0.0155; 0.7554 0.2510 0.5115; 0.7390 0.5074 0.2567; 0.7407 0.5048 0.7564; 0.7556 0.7444 0.0032; 0.7568 0.7474 0.5022", "O": "0.1493 0.1343 0.1374; 0.1117 0.1400 0.3801; 0.1406 0.1411 0.6335; 0.1104 0.1422 0.8864; 0.0878 0.3908 0.1562; 0.1664 0.3937 0.4076; 0.0842 0.3954 0.6607; 0.1647 0.3936 0.9091; 0.1461 0.6323 0.1345; 0.1028 0.6354 0.3844; 0.1509 0.6288 0.6325; 0.1021 0.6298 0.8830; 0.0923 0.8872 0.1732; 0.1706 0.8904 0.4102; 0.0996 0.8749 0.6583; 0.1491 0.8767 0.9139; 0.3964 0.1167 0.1423; 0.3565 0.1166 0.3891; 0.3977 0.1193 0.6353; 0.3624 0.1275 0.8955; 0.3375 0.3618 0.1590; 0.4163 0.3599 0.4089; 0.3333 0.3565 0.6594; 0.4119 0.3685 0.9039; 0.3958 0.6178 0.1331; 0.3545 0.6174 0.3834; 0.3996 0.6133 0.6358; 0.3541 0.6227 0.8825; 0.3392 0.8620 0.1513; 0.4143 0.8628 0.4003; 0.3514 0.8558 0.6466; 0.4026 0.8694 0.8992; 0.6449 0.1357 0.1373; 0.6032 0.1336 0.3847; 0.6378 0.1422 0.6332; 0.6028 0.1357 0.8905; 0.5875 0.3898 0.1538; 0.6650 0.3931 0.4055; 0.5838 0.3953 0.6571; 0.6629 0.3910 0.9056; 0.6447 0.6374 0.1359; 0.6032 0.6364 0.3849; 0.6488 0.6364 0.6353; 0.6028 0.6311 0.8849; 0.5859 0.8949 0.1602; 0.6620 0.8919 0.4051; 0.5916 0.8848 0.6482; 0.6440 0.8797 0.9095; 0.8898 0.1282 0.1511; 0.8487 0.1213 0.3912; 0.8909 0.1288 0.6440; 0.8557 0.1292 0.8972; 0.8382 0.3704 0.1578; 0.9173 0.3598 0.4128; 0.8343 0.3650 0.6580; 0.9136 0.3653 0.9085; 0.8940 0.6228 0.1284; 0.8538 0.6148 0.3815; 0.8975 0.6179 0.6316; 0.8529 0.6169 0.8816; 0.8377 0.8706 0.1398; 0.9015 0.8594 0.3858; 0.8517 0.8628 0.6355; 0.8937 0.8610 0.8868"}}, "run_times": ["tighter r²SCAN+rVV10 relaxations of the phases in our DFT code, 4 runs (96 atoms): 48 to 174 s each on 8 vCPUs (AMD EPYC, Intel Xeon).", "one route's r²SCAN+rVV10 relaxations and elastic bands in our DFT code, with starts and steps from PET-MAD, 3 runs (96 atoms): 605 to 1,374 s each on 8 vCPUs (AMD EPYC).", "a search for paths with PET-MAD, and its r²SCAN+rVV10 saddles in our DFT code, 2 runs (96 atoms): 980 to 1,960 s each on 16 vCPUs (Intel Xeon).", "r²SCAN+rVV10 single points in our DFT code, with a search for lower electronic states and Bader charges (96 atoms): 1,830 s on 8 vCPUs (AMD EPYC).", "the phases, bands and saddle relaxed again in r²SCAN, in our DFT code, with steps from PET-MAD (96 atoms): 1,370 s on 8 vCPUs (AMD EPYC).", "tighter r²SCAN relaxations of the phases in our DFT code (96 atoms): 429 s on 8 vCPUs (Intel Xeon).", "r²SCAN single points in our DFT code, with a search for lower electronic states (96 atoms): 1,471 s on 8 vCPUs (Intel Xeon).", "the phases, bands and saddle relaxed again in PBEsol, in our DFT code, with steps from PET-MAD (96 atoms): 1,614 s on 8 vCPUs (Intel Xeon).", "tighter PBEsol relaxations of the phases in our DFT code (96 atoms): 212 s on 8 vCPUs (Intel Xeon).", "PBEsol single points in our DFT code, with a search for lower electronic states (96 atoms): 370 s on 8 vCPUs (AMD EPYC).", "the phases, bands and saddle relaxed again in LDA, in our DFT code, with steps from PET-MAD (96 atoms): 1,045 s on 8 vCPUs (AMD EPYC).", "tighter LDA relaxations of the phases in our DFT code (96 atoms): 388 s on 8 vCPUs (Intel Xeon).", "LDA single points in our DFT code, with a search for lower electronic states (96 atoms): 444 s on 8 vCPUs (AMD EPYC).", "HSE06 single points in our DFT code, with a search for lower electronic states (96 atoms): 87 s on one H100.", "r²SCAN+rVV10 single points in our DFT code, with a search for lower electronic states and Berry phases (96 atoms): 3,299 s on 8 vCPUs (Intel Xeon).", "r²SCAN single points in our DFT code, with a search for lower electronic states and Berry phases (96 atoms): 4,565 s on 8 vCPUs (Intel Xeon).", "PBEsol single points in our DFT code, with a search for lower electronic states and Berry phases (96 atoms): 1,317 s on 8 vCPUs (AMD EPYC).", "LDA single points in our DFT code, with a search for lower electronic states and Berry phases (96 atoms): 1,870 s on 8 vCPUs (Intel Xeon)."]}